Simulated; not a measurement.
{"film": "amorphous In₂O₃", "defect": "one N in place of an O", "series": "N atoms in place of O in amorphous In₂O₃, from site to site", "method": "Plane-wave PAW DFT in our DFT code, at the one k-point (¼, ¼, ¼) and at the film's own fixed lattice. r²SCAN found the structures, with the middle of a smooth cutoff at 330 eV in the searches and then at 540 eV. HSE06, DD-PBE0 and HISS are single points at those structures, at 510 eV. DD-PBE0 has 1/ε∞ = 0.243 of exact exchange, by the film's calculated ε∞, and HISS is a double range-separated hybrid. An even number of electrons was relaxed without spin, and then tested for a lower magnetic state in r²SCAN, but not in the hybrids. \"HSE06, relaxed\" is no single point, but has each structure converged again in HSE06. At each charge DFT relaxed starting structures about the site. Where a first round of those gave a form of the wanted sort, with an even number of electrons, a learned potential proposed more. The lowest form of that sort was taken, which needn't be the lowest in the cell. Where hops were searched, it then settled, step by step, into any lower minimum that it reaches with its charge kept, either over less than 0.2 eV or, if that minimum is no hop away, by a way no higher than its lowest hop. The film wasn't annealed about it. At −1 it's the ion N³⁻ at the chosen O's site, or within 2.5 Å of it. At 0 that N has one hole, and at +1 it's bonded to a neighbouring O, wherever the two then lie. A lone N with two holes, or one that is bonded to several O, wasn't searched. A single hole counts as trapped if two atoms have at least 0.45 of its spin in r²SCAN, by Hirshfeld's moments. r²SCAN tends to spread a hole, and to distort the film too little about it. It may find none where a hybrid would, and the hybrids' single points may bind one too weakly. That, or a missed form, would make the correlation energy U too low. A formation energy has the Fermi level at the same method's conduction edge, counts N from ½N₂ and O from ½O₂ at rest, and has Kumagai and Oba's correction for a charge's images. A level (q/q′) is the Fermi level at which those charges' lowest forms tie. Unless they say otherwise, levels are counted from the same method's conduction edge in the perfect cell, with its atoms at rest, so a positive one is in the band. The valence edge is that cell's highest filled level, and a level under it means that the holes would rather be in the band. Two charges' forms may lie at different places, and what is calculated from both then includes the energy of that move. The edges are from a 2×2×2 mesh through Γ. Electrons that spread over more than a quarter of the atoms are the band's, and give no value. Atoms' charges and spins, lengths and harmonic wavenumbers are r²SCAN's, the last with all but the defect's own atoms held. A free energy adds the ideal gases, those atoms' modes and an O₂'s spin states, less the chosen O's three modes for each O of the film that those atoms include or replace, and no other change in the film's vibrations or edges. To see whether the glass itself had relaxed, each of r²SCAN's forms was undone and relaxed, which can miss a gain. A form one hop away wasn't, and may include one. It's the end of a hop that was recorded, and others may end lower. In, Ga and Zn count as bonded to O, F or N within 2.65, 2.35 and 2.5 Å, and to Cl within 0.35 more. Two anions are bonded within 2.1 Å, or 2.3 with Cl. A metal's count of O leaves out an added O₂. Its bond to O is broken or made if it passes that length by 0.15 Å on both sides. Coordinates are in Å from the middle of the defect's anions, or from the O that has most of a lone hole, as are a form's distances to the chosen site and to other forms. The film's change leaves out any atom that is added or taken out, with its bonds.", "film's_making": "The film is modelled by 7 cubic, periodic and stoichiometric cells of 180 atoms, with no surface and no hydrogen of their own. A learned potential cooled each from a melt, at 30 K/ps from 1,900 to 700 K, at no pressure. Most compositions were cooled more slowly, but those like this one then tend to crystallise. 5 more of this film's cells were dropped for beginning to crystallise. r²SCAN relaxed the cells to zero pressure, though a cube keeps a shear stress of about 1 GPa, and aged them: it put a vacancy (neutral, and +2) or a proton at each O, or a hydride beside each metal atom, relaxed, undid that and relaxed again, and kept any form that was over 0.04 eV lower with no O–O or metal–metal bond. A wider search can still find lower ones. A sputtered or ALD film isn't made so, and its structure may differ.", "known_errors": "At 30 sites of ten such defects in three compositions, r²SCAN's search was repeated with up to twice the starts and other random shakes. Of their 55 forms, 51 kept their energy within 0.05 eV. The other four differed by 0.3 to 0.5 eV (20 to 35% of r²SCAN's mean gap), two each way, so a search can miss a lower form. In cells four times as large, relaxed again in r²SCAN at the lower cutoff and with no new search, 55 formation energies moved by 0.13 eV, and 39 levels by 0.12 (root mean squares; both about 9% of that gap). Those of charged added O, of two holes and of two trapped electrons moved by up to 0.5. At the same structures, 16 r²SCAN levels differed in VASP by 0.04 eV, and 47 formation energies by 0.08 (root mean squares; 3 and 6% of that gap). From each method's conduction edge, 27 two-electron levels of added O, and of N, F or Cl in an O's place, lay on average 0.60 eV higher in r²SCAN than in the RPA with G₀W₀'s edge, and 0.42 higher in HSE06 (20 and 14% of G₀W₀'s gap). DD-PBE0's and HISS's differed from the RPA's by 2 and 4% of it (root mean squares).", "lab_check": "No energy or level of this defect in an amorphous film was compared with a measurement, so those and their trends with composition are unchecked. In crystals, the enthalpies of making Zn₃N₂, GaN and InN from their metals' oxides and N₂, with O₂ given off, were compared with measured ones, at 298 K and with r²SCAN's harmonic modes. HSE06's were 8% too low (0.39 eV for each N; a root mean square), which misses our bar of 0.2 eV, DD-PBE0's 8%, r²SCAN's 6% and HISS's 3%. HSE06's changes between metals were off by 22% of the measured changes, within our bar of 50%. In crystalline ZnO, the (0/−1) level's depth under the conduction edge was compared with a measured optical threshold. HSE06's was 45% too shallow (0.95 eV), which misses our bar of 0.3 eV, r²SCAN's 72%, DD-PBE0's 30% and HISS's 27%, though a threshold can overstate a level's depth. There HSE06 puts most of the neutral form's hole on N, as is observed. The level's change between oxides is unchecked. HSE06's gap of amorphous InGaZnO₄ is 21% under measured ones, and DD-PBE0's and HISS's are 8 to 9% over.", "cell": {"atoms": "In72 O108", "side_Å": 13.55, "film's_density_g/cm³": 6.77}, "site": "cell 2, site 78 (In3), an O that was chosen at random, apart from its cell's others", "that_O_in_the_perfect_film": {"its_metals_(and_how_many_O_each_has)": "In at 2.07 Å (5 O), In at 2.08 Å (6 O), In at 2.14 Å (6 O)", "Bader_charge_e": -1.32, "electron's_potential_energy_over_the_mean_at_O_eV": 0.48, "atoms_within_3.5_Å_of_it_xyz": "O 0.00 0.00 0.00; In -0.12 1.60 -1.32; In 0.97 -1.15 1.44; In -1.32 -1.36 -1.00; O -0.19 -2.82 0.41; O -1.58 0.41 -2.44; O 2.56 -1.60 0.14; O -2.90 -0.99 0.35; O -1.49 2.70 -0.23; O 1.55 2.65 -0.68; O -0.50 -0.89 3.05; O 1.98 0.53 2.51; In 2.24 2.06 1.16; O 0.08 -2.26 -2.35; O 0.95 0.85 -3.04"}, "cell's_gap_eV": {"r²SCAN": 1.09, "HSE06": 2.04, "DD-PBE0": 2.66, "HISS": 2.96, "HSE06, relaxed": 2.1}, "calculated_static_permittivity_in_the_correction": 15.9, "charges": [{"charge": "+1", "starting_structures": "33", "it_is": "N bonded to an O", "bonds": ["O–N at 1.585 Å"], "its_anions": [{"atom": "O", "its_metals_(and_how_many_O_each_has)": "In at 2.15 Å (5 O), In at 2.22 Å (5 O), In at 2.36 Å (6 O)", "Bader_charge_e": -0.94}, {"atom": "N", "its_metals_(and_how_many_O_each_has)": "In at 2.14 Å (5 O), In at 2.24 Å (5 O), In at 2.37 Å (5 O)", "Bader_charge_e": -0.92}], "from_the_chosen_site_Å": 1.24, "film's_change": {"furthest_move": "O by 1.19 Å", "move_over_0.5_Å": "2 O", "bonds_broken": "1 In–O"}, "atoms_within_3.5_Å_xyz": "O 0.65 -0.44 -0.13; N -0.65 0.44 0.13; In -0.29 -0.80 1.84; In -2.40 -0.88 -0.78; In 2.49 0.11 -1.09; In -1.21 2.11 -1.25; O -1.33 -2.37 0.67; In 0.81 2.38 1.27; In 0.51 -2.62 -1.00; O 0.83 0.89 2.75; O -1.08 -1.84 -2.17; O -0.14 1.21 -2.87; O 1.76 -1.44 -2.28; O 0.42 3.19 -0.59; O 3.02 1.71 0.35", "its_own_atoms'_wavenumbers_cm⁻¹": [731, 583, 425, 318, 286, 238], "highest_filled_Kohn–Sham_level,_where_it's_over_the_valence_edge_and_lies_at_the_defect,_from_the_conduction_edge_eV": {"r²SCAN": -0.74, "HSE06": -1.61, "DD-PBE0": -2.23, "HISS": -2.47, "HSE06, relaxed": -1.54}, "formation_energy_eV": {"r²SCAN": 4.93, "HSE06": 5.06, "DD-PBE0": 5.35, "HISS": 5.79, "HSE06, relaxed": 5.07}, "of_which_the_images'_correction_in_r²SCAN_eV": 0.06, "to_add_for_a_free_energy_eV": {"against": "1 bar of N₂ and 0.2 bar of O₂"}}, {"charge": "0", "starting_structures": "7, of which 1 shared their charge with a band, or had no bond to hold it", "its_anions": [{"atom": "N", "its_metals_(and_how_many_O_each_has)": "In at 2.17 Å (5 O), In at 2.20 Å (5 O), In at 2.21 Å (5 O)", "Bader_charge_e": -1.14, "spin": 0.84}], "atoms_with_at_least_0.1_of_the_hole's_spin": [{"atom": "N", "its_metals_(and_how_many_O_each_has)": "In at 2.17 Å (5 O), In at 2.20 Å (5 O), In at 2.21 Å (5 O)", "Bader_charge_e": -1.14, "spin": 0.84, "is_the_defect's_own_atom": true}], "from_the_chosen_site_Å": 0.18, "film's_change": {"furthest_move": "O by 0.59 Å", "move_over_0.5_Å": "2 O", "bonds_broken": "2 In–O", "bonds_made": "3 In–O"}, "atoms_within_3.5_Å_xyz": "N 0.00 0.00 0.00; In 0.90 -1.26 1.51; In -0.27 1.66 -1.41; In -1.38 -1.44 -0.94; O 2.44 -1.70 0.16; In 1.96 1.95 1.14; O -0.27 -2.97 0.46; O -1.75 2.46 -0.17; O -1.68 0.35 -2.56; O 1.46 2.61 -0.75; O -2.97 -1.11 0.42; O 0.89 0.66 -3.00; O 1.92 0.42 2.57; O -0.02 -2.38 -2.28; O -0.57 -1.05 3.10; O 0.05 2.46 2.46", "formation_energy_eV": {"r²SCAN": 4.58, "HSE06": 4.58, "DD-PBE0": 4.59, "HISS": 4.67, "HSE06, relaxed": 4.59}}, {"charge": "−1", "starting_structures": "25", "it_is": "a nitride ion", "its_anions": [{"atom": "N", "its_metals_(and_how_many_O_each_has)": "In at 2.13 Å (4 O), In at 2.15 Å (4 O), In at 2.15 Å (5 O), In at 2.35 Å (4 O)", "Bader_charge_e": -1.53}], "from_the_chosen_site_Å": 0.71, "film's_change": {"furthest_move": "In by 0.65 Å", "move_over_0.5_Å": "2 In and 4 O", "bonds_broken": "4 In–O", "bonds_made": "3 In–O"}, "atoms_within_3.5_Å_xyz": "N 0.00 0.00 0.00; In -0.85 -1.52 -1.23; In 0.33 1.48 -1.52; In 1.56 -1.01 1.08; In -1.51 -0.54 1.72; O 0.19 -0.79 2.81; O -2.68 -1.24 0.10; O 0.34 -2.94 -0.01; O -1.02 2.82 -0.66; O -1.07 0.60 -2.98; O 2.98 -1.45 -0.36; In -1.23 2.79 1.40; O -2.64 1.21 1.76; O 2.64 0.62 2.15; O 2.07 2.58 -1.05; O 0.79 2.68 2.06", "its_own_atoms'_wavenumbers_cm⁻¹": [603, 515, 396], "highest_filled_Kohn–Sham_level,_where_it's_over_the_valence_edge_and_lies_at_the_defect,_from_the_conduction_edge_eV": {"r²SCAN": -0.69, "HSE06": -1.5, "DD-PBE0": -2.12, "HISS": -2.29, "HSE06, relaxed": -1.56}, "formation_energy_eV": {"r²SCAN": 4.97, "HSE06": 4.65, "DD-PBE0": 4.39, "HISS": 4.43, "HSE06, relaxed": 4.59}, "of_which_the_images'_correction_in_r²SCAN_eV": 0.06, "to_add_for_a_free_energy_eV": {"against": "1 bar of N₂ and 0.2 bar of O₂"}}], "between_the_charges'_forms_in_r²SCAN_Å": {"+1 and 0": 1.2, "+1 and −1": 1.9, "0 and −1": 0.8}, "levels_from_the_conduction_edge_eV": {"(+1/−1)": {"r²SCAN": 0.02, "HSE06": -0.21, "DD-PBE0": -0.48, "HISS": -0.68, "HSE06, relaxed": -0.24}, "(+1/0)": {"r²SCAN": -0.36, "HSE06": -0.48, "DD-PBE0": -0.76, "HISS": -1.12, "HSE06, relaxed": -0.49}, "(0/−1)": {"r²SCAN": 0.39, "HSE06": 0.06, "DD-PBE0": -0.2, "HISS": -0.24, "HSE06, relaxed": 0.0}}, "those_levels_over_the_valence_edge_eV": {"(+1/−1)": {"r²SCAN": 1.11, "HSE06": 1.83, "DD-PBE0": 2.18, "HISS": 2.28, "HSE06, relaxed": 1.86}, "(+1/0)": {"r²SCAN": 0.73, "HSE06": 1.56, "DD-PBE0": 1.9, "HISS": 1.85, "HSE06, relaxed": 1.61}, "(0/−1)": {"r²SCAN": 1.48, "HSE06": 2.1, "DD-PBE0": 2.46, "HISS": 2.72, "HSE06, relaxed": 2.1}}, "correlation_energy_U,_the_second_electron's_level_less_the_first's_eV": {"r²SCAN": 0.75, "HSE06": 0.54, "DD-PBE0": 0.56, "HISS": 0.87, "HSE06, relaxed": 0.49}, "stablest_of_these_charges_at_the_conduction_edge,_before_any_hop": {"r²SCAN": "0", "HSE06": "0", "DD-PBE0": "−1", "HISS": "−1", "HSE06, relaxed": "0"}, "those_methods_agree_on_it": false, "formation_energy_of_this_site's_bare_vacancy,_before_any_settling_elsewhere,_by_charge_eV": {"+2": {"r²SCAN": 1.99, "HSE06": 2.04, "DD-PBE0": 2.6, "HISS": 3.11, "HSE06, relaxed": 2.11}, "0": {"r²SCAN": 3.36, "HSE06": 3.11, "DD-PBE0": 3.13, "HISS": 3.6, "HSE06, relaxed": 3.12}}, "energy_of_filling_it_from_½N₂,_with_electrons_at_the_conduction_edge_eV": {"from charge 0 to −1": {"r²SCAN": 1.61, "HSE06": 1.53, "DD-PBE0": 1.25, "HISS": 0.83, "HSE06, relaxed": 1.47}, "from charge +2 to −1": {"r²SCAN": 2.97, "HSE06": 2.61, "DD-PBE0": 1.79, "HISS": 1.32, "HSE06, relaxed": 2.48}}, "note_on_the_runs": "A run of rough relaxations has up to four, with the time of all and the steps of the longest.", "run_times": ["rough r²SCAN relaxations of a search, in our DFT code, 32 runs (180 atoms): 204 to 2,642 s each on 4 vCPUs (AMD EPYC, Intel Xeon).", "relaxations with a learned potential, and not DFT, 2 runs (180 atoms): 6 to 9 s each on one shared H100.", "r²SCAN relaxation and single point, in our DFT code, 6 runs (180 atoms): 180 to 636 s each on 8 vCPUs (AMD EPYC, Intel Xeon).", "single points in HSE06, DD-PBE0, HISS, with the search for lower states, in our DFT code, 3 runs (180 atoms): 43 to 106 s each on one H100.", "HSE06 relaxation and single point, in our DFT code, 3 runs (180 atoms): 29 to 56 s each on one H100.", "r²SCAN force constants by finite differences, in our DFT code, 3 runs (180 atoms): 344 to 1,579 s each on 8 vCPUs (AMD EPYC, Intel Xeon).", "the molecule N₂ in each method, with its modes, in our DFT code (2 atoms): 178 s on 8 vCPUs (Intel Xeon).", "the molecule O₂ in each method, in our DFT code (2 atoms): 53 s on one H200.", "rough r²SCAN relaxations of a search, in our DFT code (180 atoms): 54 s on 8 vCPUs (AMD EPYC).", "single points in HSE06, DD-PBE0, HISS, with the search for lower states, in our DFT code (180 atoms): 42 s on one H200.", "HSE06 relaxation and single point, in our DFT code (180 atoms): 24 s on one H200.", "single points in r²SCAN, HSE06, DD-PBE0, HISS, with the search for lower states, in our DFT code (180 atoms): 145 s on one H200.", "single points in HSE06, with the search for lower states, in our DFT code (180 atoms): 43 s on one H200."]}